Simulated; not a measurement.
{"formula": "PbMoO4", "space_group": "I4_1/a", "property": "the thermal expansion, the Grüneisen parameter, and the volume and bulk modulus when warm", "method": {"name": "quasi-harmonic phonons, starting from the crystal as relaxed in r²SCAN", "program": "The DFT code; the learned potential PET-OMAD; the learned potential PET-MAD; the learned potential PET-OMat", "settings": {"functional": "PBEsol", "axes": true}, "run_in": "PBEsol", "by_quantity": ["bulk modulus: PBEsol, Reuss's bound at 300 K, on the crystal relaxed again in that", "Grüneisen parameter: PBEsol, quasi-harmonic to first order, at 300 K, on the crystal relaxed again in that", "heat capacity: PBEsol, quasi-harmonic to first order, at constant pressure, with the electrons' part, if any, at 300 K, on the crystal relaxed again in that", "linear thermal expansion: PBEsol, quasi-harmonic to first order, at 300 K, on the crystal relaxed again in that; a mean over directions"], "in_general": "Phonons at a few wavevectors are calculated with the crystal pulled and pushed, after relaxing it in the chosen functional. Grüneisen's relation gives the expansion, at the volume of 0 K. Further anharmonicity and magnetic disorder are left out. For 50 simple crystals at 300 K, PBEsol and r²SCAN were typically 5–10% off measurement, and one time in ten a quarter off (Adachi, 2009; Corruccini and Gniewek, 1961; others). The DFT code gives the forces and stresses. Our own scripts take the compliance and the phonons by finite differences, and sum over the modes. Learned potentials, on structures that they relaxed, usually guide the choice of wavevectors and swelling.", "caveats": ["Learned potentials only chose its wavevectors and screened its stability.", "Here the full approximation takes each frequency as a straight line in the strain. In our test on seven cubic crystals, a fifth to a third of its rise over the first-order value came from that simplification.", "This first-order formula was chosen here over the full quasi-harmonic one because it matched measured expansions better, and this crystal may have been among those compared."]}, "caution": "Some of these results are doubtful; see the notes after them.", "structure": {"origin_choice": 2, "cell": {"a": 5.455, "c": 12.067}, "sites": [["Pb", "4a", 0, 0.25, 0.125], ["Mo", "4b", 0, 0.25, 0.625], ["O", "16f", 0.1385, 0.0165, 0.7063]], "relaxed_in": "r²SCAN", "starting_structure": "a measured one from the Crystallography Open Database"}, "values": {"mean_linear_thermal_expansion_at_300_K_by_PBEsol_in_10⁻⁶/K": 17.5, "mean_linear_thermal_expansion_from_300_to_1000_K_by_PBEsol_in_10⁻⁶/K": null, "mean_Grüneisen_parameter_at_300_K_by_PBEsol": 1.71, "thermal_pressure_coefficient_at_300_K_by_PBEsol_in_MPa/K": 3.78, "Reuss_bulk_modulus_at_300_K_by_PBEsol_in_GPa": "68.6 (and 73.6 at 0 K without vibrations)", "heat_capacity_at_constant_pressure_at_300_K_by_PBEsol_in_J/(K·mol_of_atoms)": 20.2, "volume_at_300_K_with_vibrations_by_PBEsol_in_Å³_per_atom": "14.98 (and 14.72 without them)", "mean_linear_thermal_expansion_at_300_K_in_the_full_quasi-harmonic_approximation_by_PBEsol_in_10⁻⁶/K": null, "share_of_the_positive_part_of_the_expansion_at_300_K_that_modes_with_a_negative_Grüneisen_parameter_cancel_by_PBEsol_in_%": 0, "thermal_expansion_along_a_at_300_K_by_PBEsol_in_10⁻⁶/K": 12.3, "thermal_expansion_along_b_at_300_K_by_PBEsol_in_10⁻⁶/K": 12.3, "thermal_expansion_along_c_at_300_K_by_PBEsol_in_10⁻⁶/K": 27.8, "lowest_thermal_expansion_in_any_direction_at_300_K_by_PBEsol_in_10⁻⁶/K": 12.3, "highest_thermal_expansion_in_any_direction_at_300_K_by_PBEsol_in_10⁻⁶/K": 27.8}, "notes_on_the_results": {"notes": ["Thermal expansion, quasi-harmonic to first order, in the DFT code with PBEsol, after relaxing the crystal again in that method, to 14.72 Å³ per atom. The phonons are frozen waves at 3 special wavevectors, in supercells of up to 24 atoms, with the crystal pulled and pushed by up to 0.8%. As a check, a set that samples the zone more coarsely (2 special wavevectors, in supercells of up to 24 atoms) gives a mean coefficient of 17.5 × 10⁻⁶/K and a mean Grüneisen parameter of 1.71. Along an axis the two sets differ by up to 0.3. Both sets were chosen by the learned potentials PET-OMAD and PET-MAD, which give 17.5 and 24.9 × 10⁻⁶/K for the mean coefficient, on structures that the potentials relaxed and DFT didn't.", "At 300 K the mean linear coefficient is 17.5 × 10⁻⁶/K: 12.3 across c and 27.8 along c. The mean coefficient is 14.0 at 100 K, 16.6 at 200 K, 17.9 at 400 K and 18.1 at 500 K. By 700 K its length along an axis has changed by over 1.7%, beyond which this first-order theory isn't trusted. At face value, and if the crystal stays solid, it gives 18.3 at 700 K, 18.4 at 1000 K, 18.5 at 1300 K and an average of 18.2 from 300 to 1000 K, which isn't counted as a result. The modes and the stiffness are kept as at 0 K, so a real crystal's coefficient usually rises further when hot.", "At 300 K the coefficient is the mean Grüneisen parameter, 1.71, times the heat capacity, 2.21 J/(K cm³), over three times the bulk modulus, 72.0 GPa by Reuss's bound, all at the volume that zero-point motion gives at 0 K. The first two multiply to the thermal pressure coefficient, by which the pressure rises at fixed volume: 3.78 MPa/K. The full quasi-harmonic approximation, which lets the crystal soften as it swells, gives 20.2 × 10⁻⁶/K, which differs by over 15%, and so isn't counted as a result. In our test on alkali halides it was, in PBEsol, 30 to 60% above measurement, and in r²SCAN 10 to 25%, while the first-order value was within 10% in both. Here the full approximation takes each frequency as a straight line in the strain. In our test on seven cubic crystals, a fifth to a third of its rise over the first-order value came from that simplification.", "The lowest third of the modes, at 79 cm⁻¹ on average and with 49% of their kinetic energy on Pb, have a Grüneisen parameter of 3.01, and add 12.8 × 10⁻⁶/K to the mean coefficient. For the middle third (235 cm⁻¹, 92% on O) those are 0.95 and 3.7, and for the highest (652 cm⁻¹, 87% on O) 0.46 and 1.0. In the coarser set of wavevectors the parameters differ from these by up to 0.02, and the frequencies by up to 1%. Modes with a negative Grüneisen parameter cancel under 1% of what the rest adds. In the coarser set that share is 0%.", "If the cell were held, the thermal pressure would grow by 3.66 across c and 3.91 along c, in MPa/K. The compliances that turn that into strain, at the volume of 0 K, are S₁₁ + S₁₂ = 8.46, S₁₃ = −4.76 and S₃₃ = 16.0 per TPa.", "Zero-point motion changes the static crystal's volume by +0.56%, and warming to 300 K by a further +1.24%, which makes 14.98 Å³ per atom. That takes the bulk modulus from the static crystal's 73.6 GPa to 68.6. The heat capacity at 300 K is 19.7 J/(K·mol of atoms) at constant volume, and 20.2 at constant pressure.", "The calculated modes' frequencies follow, in cm⁻¹ at the volume of 0 K, with each one's Grüneisen parameter under an even pressure in brackets. At the zone-boundary point q = (0, 0, 1), which stands for 25.0% of the zone: 2 × 39 (3.27), 2 × 48 (4.38), 2 × 79 (2.94), 2 × 90 (4.30), 2 × 98 (2.23), 2 × 102 (0.28), 2 × 144 (1.94), 2 × 165 (1.96), 2 × 167 (0.71), 2 × 279 (0.32), 2 × 305 (0.32), 2 × 333 (0.80), 2 × 357 (0.56), 2 × 364 (0.86), 2 × 748 (0.27), 2 × 760 (0.26), 2 × 821 (0.19), 2 × 867 (0.18). At q = (1/2, 0, 1/2), which stands for 50.0% of the zone: 43 (3.56), 52 (5.80), 54 (4.90), 64 (4.02), 68 (1.66), 79 (2.76), 87 (3.20), 88 (3.68), 96 (2.25), 110 (1.03), 110 (2.21), 113 (1.75), 154 (1.73), 160 (1.20), 170 (0.28), 177 (0.61), 184 (2.00), 222 (1.44), 255 (−0.08), 291 (0.77), 296 (0.63), 297 (0.58), 306 (0.81), 330 (0.41), 345 (0.67), 351 (0.71), 357 (0.64), 362 (0.63), 743 (0.19), 749 (0.23), 753 (0.22), 771 (0.27), 795 (0.27), 862 (0.22), 865 (0.15), 868 (0.19). At q = (1/2, 1/2, 0), which stands for 25.0% of the zone: 2 × 46 (4.28), 2 × 61 (1.88), 2 × 68 (1.65), 2 × 79 (4.57), 2 × 98 (3.12), 2 × 114 (2.38), 2 × 154 (1.97), 2 × 162 (0.45), 2 × 184 (2.01), 2 × 270 (0.17), 2 × 305 (0.63), 2 × 338 (0.69), 2 × 343 (0.60), 2 × 363 (0.58), 2 × 757 (0.21), 2 × 763 (0.25), 2 × 809 (0.24), 2 × 866 (0.17). Here q is in the reciprocal axes of the conventional cell.", "In DFT the crystal is stable at the wavevectors that were calculated, near the volume that zero-point motion gives it, and hasn't been tested elsewhere. It is stable throughout the zone in the learned potentials PET-OMAD, PET-MAD and PET-OMat, on structures that the potentials relaxed and DFT didn't. Left out are defects, melting and other changes of phase, and any anharmonicity beyond the modes' shift with strain."], "on_the_method": {"caveats": ["The full quasi-harmonic approximation, which lets the crystal soften as it swells and here, as a simplification, takes each frequency as a straight line in the strain, gives 20.2 × 10⁻⁶/K, which differs by over 15%, and so isn't counted as a result. In our test on alkali halides it was, in PBEsol, 30 to 60% above measurement, and in r²SCAN 10 to 25%, while the first-order value was within 10% in both."]}}, "run_times": {"this_calculation": ["PBEsol single point, 145 runs: from 3 s (12 atoms, 75 k-points) to 92 s (24 atoms, 48 k-points) on 4 vCPUs, summing to 77 min.", "PBEsol relaxation, 2 runs (12 atoms): 11 s (200 k-points, 2 steps) and 12 s (75 k-points, 6 steps) on 4 vCPUs (Intel Xeon).", "The learned potential PET-OMAD, relaxation, and quasi-harmonic phonons in supercells (12-atom unit cell): 99 s on 4 vCPUs (AMD EPYC).", "The learned potential PET-MAD, relaxation, and quasi-harmonic phonons in supercells (12-atom unit cell): 2.2 min on 4 vCPUs (AMD EPYC).", "The learned potential PET-OMat, relaxation, and quasi-harmonic phonons in supercells (12-atom unit cell): 1.7 min on 4 vCPUs (AMD EPYC).", "Together these used 5.5 vCPU-hours."]}}